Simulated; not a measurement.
{"formula": "MgCo8", "space_group": "I4/mmm", "property": "magnetocrystalline anisotropy and orbital moments", "method": {"name": "r²SCAN with spin–orbit coupling, in the projected form, by second variation, summed by tetrahedra, without the spins' canting", "program": "dft", "known_error": "On 20 ferromagnetic metals in our tests, given their measured structures and orders, it had the measured easy direction for 16 and the anisotropy constant within a factor of two for 10, but another order can reverse its sign. r²SCAN has no unique form for spins that can tilt. On 60 random magnets with small cells, in the DFT code but with smearing, older PAW data and coarser k-meshes, the spin–orbit part in its multicollinear form, which we trust less, differed from the projected form's by a median of 21%, and had the other sign for 6."}, "notes": ["The anisotropy field is 2K/M, the magnetic hardness is √(K/μ₀M²), and the bound on the energy product is for a coercivity as large as that field.", "The anisotropy is for 0 K, and includes the dipolar energy. We haven't tested the orbital moments against measurements.", "An element's sites are numbered as they come in the structure.", "The remaining notes are on the crystal's structure and ground state.", "r²SCAN puts the magnetic metals Cr, Fe and Co too low in energy beside many of their compounds, so one that has been made can seem unstable, most of all where that element is among its competing phases.", "r²SCAN can give a metal moments that are too large, or that the real one lacks, and can choose the wrong order."], "structure": {"cell": {"a": 7.569, "c": 3.585}, "sites": [["Mg", "2a", 0, 0, 0], ["Co", "8h", 0.3232, 0.3232, 0], ["Co", "8i", 0.3418, 0, 0]], "relaxed_in": "r²SCAN", "starting_structure": "a calculated one from the Alexandria database"}, "values": {"anisotropy_constant_MJ_per_m3": 0.089, "anisotropy_energy_meV_per_magnetic_atom": 0.0071, "easy_axis": "c", "direction_is_clear_of_the_k_point_error": true, "anisotropy_field_T": 0.14, "magnetic_hardness_parameter": 0.21, "bound_on_the_energy_product_kJ_per_m3": 162, "spin_magnetisation_T": 1.59, "orbital_moments_μB": {"spins along c": {"Co1": 0.082, "Co2": 0.073}, "spins along a": {"Co1": 0.077, "Co2": 0.076}}}, "ground_state": {"method": "r²SCAN", "program": "dft", "energy_above_hull_meV_per_atom": 74, "magnetic_order": "ferromagnetic"}, "notes_on_the_results": {"notes": ["Spin–orbit coupling is added to the collinear state by second variation. In r²SCAN the spin moments within atomic spheres are Mg −0.08, Co1 1.91, Co2 1.87 μB.", "The easy axis is c. Spins at right angles to it, along a, cost 0.0071 meV per magnetic atom more, so K = 0.089 MJ/m³, to within about 0.036 from the k-points and how they are summed.", "In meV per magnetic atom, the energy along a less that along c is made of +0.0032 from spin–orbit coupling in second variation with smearing, +0.0006 from removing the smearing and +0.0033 from the dipolar fields between the atoms (without a sample's shape). Half the change in each element's spin–orbit energy is Mg −0.0001, Co +0.0030. That splits what two elements cause together equally between them, and would add up to the first part if second order were exact.", "Orbital moments are means over a site's atoms, projected on orthogonalised (Löwdin) atomic orbitals, in second variation, and positive where parallel to the atom's spin.", "The dipolar part is summed over the spin density of the run without spin–orbit coupling. It leaves out each atom's field on itself, taking an atom to be all the points that lie nearest to it.", "In its projected form, r²SCAN sees the spin density only along the direction that is being tested, so a tilt of the spins away from that direction has no exchange field. Symmetry lets the spins cant when they lie along some of these directions. The projected form leaves out the energy of that canting, which can exceed the whole anisotropy, and reverse its sign.", "The finest k-mesh has 3,000 points. The directions' energies are summed on it by tetrahedra, which have no smearing but converge more slowly with the k-mesh. The density, the spin and orbital moments and the elements' shares have a Gaussian smearing of 0.1 eV. The PAW data and the cutoff, of 561 eV, are the defaults of the DFT code."]}, "run_times": {"this_property": ["r²SCAN single point (9 atoms, 375 k-points, spin-polarised): 18 s on 4 vCPUs (Intel Xeon).", "NumPy and SciPy, dipolar sum over the spin density: 4 s on 4 vCPUs (Intel Xeon).", "r²SCAN single point with force-theorem magnetic anisotropy, continued from the converged state (9 atoms, 375 k-points, 3,000-point k-mesh for the non-self-consistent bands, spin-polarised): 2.7 min on 4 vCPUs (Intel Xeon).", "Together these used 12 vCPU-minutes."]}}